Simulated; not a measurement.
{"series": "Films of LiPb (space group Pm-3m) with diffuse faces", "what_changes": "the face and the current's direction", "about": "These values are gathered from the members' own records, and the series may have further members that aren't given here. A pair of members is compared in the methods that have both. The methods disagree on it if two put it in opposite orders, each by more than any stated margin, and it's otherwise too close to tell if one is within that margin. Signs are counted likewise. A percentage is null where the mean size is within the margin. Agreement between methods doesn't show that they're right.", "quantities": [{"quantity": "the resistivity at 10 nm and 295 K, in µΩ cm", "methods_and_checks": ["Plane-wave PAW DFT, on perfect crystals, each at its functional's own 0 K lattice. Each film or square line is a flawless single crystal at 295 K, with the bulk's bands, and with walls that are assumed to scatter every electron diffusely. Grain boundaries, liners, surface states and confinement are left out, so the narrowest widths only show that model's limit. It's solved in the relaxation-time approximation, in which each state takes the transport time of the nearest patch of the Fermi surface in the bulk's full Boltzmann solution for scattering by phonons. A mean is over 192 evenly spread orientations, as for long grains in series. This model passed its lab check on elemental metals' films. With diffuse faces the main method differed from 16 measured rises in resistivity of thin single-crystal films, of 6 elemental metals and nearly all from one laboratory, by 39% on average (12 too low), where our limit for passing is 50%, and gave about half of the one magnet's. It differed from 12 less certain values by a factor of 1.5 on average. An earlier study of this model missed a stricter limit on more films. Lines are unchecked. No compound has a firm check. The indices count a conventional cell whose a, b and c are 3.54, 3.54 and 3.54 Å. In r²SCAN, PBEsol, RPBE and r²SCAN with spin–orbit coupling the program warned that its phonons hadn't converged with their meshes. Its lattice has imaginary harmonic phonons at 295 K in r²SCAN and r²SCAN with spin–orbit coupling, of up to 7.2i meV. Whether the real crystal keeps this structure wasn't calculated."], "members": [{"member": "(001), with the current along [100]", "PBEsol": 14.7, "RPBE": 17.3}, {"member": "(001), with the current at right angles to [100]", "PBEsol": 14.7, "RPBE": 17.3}, {"member": "(110), with the current along [001]", "PBEsol": 14.6, "RPBE": 17.2}, {"member": "(110), with the current at right angles to [001]", "PBEsol": 19.9, "RPBE": 22.9}, {"member": "(111), with the current along [10-1]", "PBEsol": 18.6, "RPBE": 21.6}, {"member": "(111), with the current at right angles to [10-1]", "PBEsol": 18.6, "RPBE": 21.6}], "agreement": {"margin": 0.2, "RPBE against PBEsol": {"on_each_member's_sign": {"agree": 6, "disagree": 0}, "on_each_pair's_order": {"agree": 11, "disagree": 0, "too_close_to_tell": 4}, "mean_difference": 2.8, "mean_absolute_difference_as_percent_of_the_mean_size": 16.6, "mean_absolute_difference_in_changes_between_members_as_percent_of_their_mean_size": 8.6}}}]}